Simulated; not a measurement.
{"formula": "DyRhSn", "space_group": "P-62m", "property": "Mössbauer parameters", "of": {"nucleus": "119Sn"}, "method": {"name": "r²SCAN", "program": "our DFT code", "known_error": "In our tests its isomer shifts missed 27 measured ones by 0.12 mm/s on average, and its splittings were typically a quarter off, and too large for tin(II)."}, "notes": ["The parameters are for atoms at rest. Velocities are for the γ ray of 23.87 keV. The splitting has the sign of eQVzz, for the excited level's tabulated quadrupole moment Q of −132 mb (Stone, IAEA, INDC(NDS)-0833, 2021).", "The isomer shift is against CaSnO₃ or SnO₂, from the density at the nucleus by a straight line that is fitted to the measured shifts of 27 sites. How well it ranks similar crystals hasn't been tested. Any hyperfine field from the 4f moments of Dy is left out.", "Spin–orbit coupling is left out, which can move the gradients at and beside Sn. In our tests it moved some heavy elements' by next to nothing, and Bi's in Bi₂Se₃ by over half.", "The remaining notes are on the crystal's structure and ground state.", "Dy is calculated as trivalent, with its 4f electrons held in the core, so their moment and levels are left out. Its PAW file is pslibrary's, regenerated with an added f projector that was set by agreement with VASP.", "The ground state's values with spin–orbit coupling are our DFT code's without it, plus the changes that VASP finds in r²SCAN, since our DFT code can't add it with our PAW files that hold 4f electrons in the core."], "caution": "The crystal's structure or ground state is in some doubt; see the notes after the results.", "structure": {"cell": {"a": 7.538, "c": 3.799}, "sites": [["Dy", "3f", 0.4059, 0, 0], ["Rh", "1a", 0, 0, 0], ["Rh", "2d", "1/3", "2/3", 0.5], ["Sn", "3g", 0.7381, 0, 0.5]], "relaxed_in": "r²SCAN", "starting_structure": "a calculated one from the Materials Project"}, "values": {"sites": {"Sn": {"isomer_shift_mm_per_s": 1.7, "quadrupole_splitting_mm_per_s": 0.7, "Vzz_1e21_V_per_m2": -8.09, "asymmetry": 0.52, "Vzz_axis": "at right angles to c"}}}, "ground_state": {"method": "r²SCAN", "program": "our DFT code", "energy_above_hull_meV_per_atom": 0, "magnetic_order_without_4f_moments": "none"}, "notes_on_the_results": {"notes": ["By Löwdin's projections, Sn's valence shell holds 1.32 s and 2.88 p electrons, of which the p orbital along the axis of Vzz holds 1.03 electrons, and the two across it 0.92 each on average. These counts move charge from anions to cations, so they compare only between sites with like neighbours, and to about 0.03 electron. In our tests an imbalance of under 0.2 electron followed the gradient poorly. In a few test crystals an s electron was worth about +3.6 mm/s of shift, and a p electron −0.4.", "The remaining notes are on the crystal's structure and ground state.", "Learned potentials relaxed some other structures of this formula and put them higher, and DFT didn't calculate them, so one may still be lower."]}, "run_times": {"this_property": ["Our DFT code, r²SCAN single point with electric field gradients (9 atoms, 2,662 k-points): 30 s on 16 vCPUs (AMD EPYC).", "Our DFT code, r²SCAN single point with electric field gradients (9 atoms, 1,377 k-points): 56 s on 4 vCPUs (AMD EPYC).", "Our DFT code, r²SCAN single point (9 atoms, 637 k-points): 45 s on 4 vCPUs (AMD EPYC).", "Together these used 15 vCPU-minutes."]}}